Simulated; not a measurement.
{"material": "amorphous Si₃₂Al₃₁B₃₁Zr₆ oxide", "family": "silicate glasses and oxynitrides", "design": {"base": "Si", "second": "Al", "second_percent": 31, "third": "B", "third_percent": 31, "fourth": "Zr", "fourth_percent": 6, "nitrogen": 0}, "nominal_atomic_percent": {"Al": 11.52, "B": 11.52, "O": 62.83, "Si": 11.9, "Zr": 2.23}, "method": "One cell of this glass, which learned potentials quenched from the melt and DFT then relaxed. One cell's values scatter about the glass's. Springs kept the hot anions from pairing. So fast a quench leaves more disorder than a real glass has, and the composition may really crystallise or unmix. VASP then calculated the cells in r²SCAN+rVV10 at one k-point, without spin. A cell counts as relaxed if no force is over 0.15 eV/Å. A learned potential proposes how the ions follow a strain or a field, and directions in which it slides are pinned. That can leave one cell's modulus a fifth too high. The moduli are Voigt's averages, an upper bound. Neighbours are counted within 1.32 times the cation's usual distance to its three nearest anions, and their means are over the cations. The mean bond length averages each kind of bond's median. The formation energy is from the elements' crystals and molecules, whose runs had their own cutoff and k-meshes, with no correction. The electrons' responses are plain r²SCAN's. The spectrum is of independent electrons on a finer mesh, with the empty bands raised by HSE06's shift. Tauc's line is fitted where α is 30,000 to 100,000 per cm, and no gap is given where it ends well below the cells' lowest transitions. The index is at 633 nm, from ε∞ in a finite field, with that spectrum's dispersion.", "check_against_measurements": {"summary": "Against measurements on dense films and bulk glasses of oxides and oxynitrides, this method's mean error, and its root-mean-square error in a change, were: density 1% low and 5% (45 cases); Young's modulus 18% low and 21% (29 cases); index 1% high and 3% (34 cases); dielectric constant κ 3% low and 37% (76 cases); Tauc gap 13% low and 23% (31 cases, and 1 with no value). Over amorphous materials of all sorts, they were 1% high and 2% for 50 bond lengths, and 1% high and 13% for 53 coordination numbers. No formation energy or thermal conductivity was compared.", "properties": {"density": {"bar": "met", "least_change_taken_as_resolved": "12%"}, "Young's modulus": {"bar": "missed, with an error in a change of 21% (23% among films), against a bar of 11% and 64% for predicting no change", "least_change_taken_as_resolved": "26%"}, "refractive index": {"bar": "missed, with an error in a change of 4.1% among films, against a bar of 3.5% and 19% for predicting no change", "least_change_taken_as_resolved": "7%"}, "dielectric constant κ": {"bar": "missed, with an error in a change of 37% (45% among films), against a bar of 15% and 90% for predicting no change", "least_change_taken_as_resolved": "57%"}, "Tauc gap": {"bar": "missed, with an error in a change of 23%, against a bar of 9% and 39% for predicting no change", "least_change_taken_as_resolved": "26%"}, "mean bond length": {"bar": "missed, with an error in a change of 2.7% among films, against a bar of 2% and 22% for predicting no change", "least_change_taken_as_resolved": "4%"}, "mean coordination number": {"bar": "missed, with an error in a change of 13% (15% among films), against a bar of 10% and 69% for predicting no change", "least_change_taken_as_resolved": "17%"}}}, "atoms_in_the_cell": {"Al": 11, "B": 11, "O": 63, "Si": 12, "Zr": 3}, "density_g_per_cm3": 2.629, "youngs_modulus_gpa": 63.343, "mean_coordination": 3.973, "mean_bond_length_angstrom": 1.675, "formation_energy_ev_per_atom": -2.927, "static_dielectric_constant": 5.925, "refractive_index": 1.582, "tauc_gap_ev": 6.098, "bulk_modulus_gpa": 49.719, "shear_modulus_gpa": 24.596, "electronic_dielectric_constant": 2.467, "hse06_gap_between_levels_at_gamma_ev": 5.113, "failures": [], "structure_from_the_learned_potential": {"cubic_cell_side_angstrom": 10.887, "positions_angstrom": {"Al": [[3.358, 7.49, 10.59], [9.199, 0.441, 9.373], [8.086, 0.991, 5.976], [7.041, 9.532, 8.419], [0.489, 2.491, 8.618], [8.499, 9.632, 3.397], [9.013, 1.509, 2.203], [4.879, 9.165, 1.455], [0.632, 7.188, 7.361], [8.581, 7.459, 5.566], [0.999, 6.882, 1.902]], "B": [[0.482, 6.749, 10.359], [10.584, 4.421, 6.792], [3.609, 3.568, 5.56], [4.082, 4.1, 7.75], [9.687, 5.721, 3.355], [5.921, 3.791, 9.196], [4.423, 10.782, 3.896], [4.405, 10.267, 8.565], [3.319, 6.449, 7.771], [10.121, 9.146, 7.64], [9.551, 10.123, 0.817]], "O": [[2.667, 4.394, 5.057], [10.085, 3.74, 5.426], [0.752, 10.421, 4.047], [4.831, 0.698, 8.761], [9.498, 2.586, 0.989], [4.722, 7.968, 2.738], [4.126, 5.409, 7.352], [7.371, 0.188, 9.458], [5.313, 9.304, 8.402], [8.983, 4.603, 10.414], [4.137, 6.325, 0.751], [2.498, 6.504, 2.853], [0.967, 0.834, 8.507], [8.993, 5.219, 2.274], [7.327, 1.226, 2.093], [4.651, 3.164, 4.795], [6.922, 4.114, 3.975], [0.17, 5.828, 3.26], [1.619, 7.119, 0.147], [9.541, 2.16, 9.162], [0.393, 8.397, 2.475], [7.628, 10.797, 4.48], [9.601, 8.808, 4.501], [9.023, 8.951, 0.379], [7.065, 10.566, 6.813], [3.369, 7.004, 8.962], [2.347, 6.864, 6.865], [5.06, 10.225, 4.965], [6.581, 2.663, 9.642], [3.6, 9.065, 0.347], [2.103, 10.8, 6.284], [5.404, 0.945, 0.341], [9.782, 7.959, 6.987], [7.678, 7.945, 8.695], [10.513, 6.374, 0.572], [7.76, 8.332, 2.561], [3.614, 3.162, 6.879], [5.054, 10.805, 2.607], [0.642, 3.552, 7.311], [7.101, 8.388, 5.304], [3.208, 0.457, 3.97], [9.396, 10.578, 2.146], [7.455, 2.56, 6.236], [9.347, 4.653, 7.509], [0.526, 3.404, 10.132], [6.347, 9.005, 0.507], [7.825, 6.698, 0.394], [0.228, 5.725, 6.329], [6.596, 4.927, 8.937], [4.583, 3.662, 8.944], [0.643, 9.173, 7.792], [9.572, 1.987, 3.729], [10.061, 0.095, 10.826], [4.763, 5.253, 3.093], [1.106, 7.993, 5.063], [0.14, 6.745, 9.072], [9.006, 6.087, 4.466], [7.61, 6.163, 6.515], [3.057, 9.996, 8.513], [5.19, 2.7, 2.363], [9.288, 10.06, 8.14], [1.148, 1.931, 4.839], [9.818, 1.117, 6.134]], "Si": [[7.661, 8.248, 0.962], [9.021, 5.679, 0.747], [1.723, 10.506, 7.819], [10.438, 2.167, 5.054], [5.409, 3.846, 3.521], [9.865, 3.172, 10.468], [6.575, 9.863, 5.4], [1.817, 0.459, 4.813], [4.106, 6.525, 2.334], [0.301, 8.874, 3.999], [6.017, 1.15, 9.748], [5.784, 1.299, 1.857]], "Zr": [[8.039, 4.329, 5.624], [1.672, 6.029, 4.86], [8.114, 6.056, 8.485]]}}, "structure_relaxed_by_dft": {"cubic_cell_side_angstrom": 10.871, "positions_angstrom": {"Al": [[3.367, 7.485, 10.571], [9.174, 0.449, 9.353], [8.077, 0.993, 5.981], [7.047, 9.521, 8.409], [0.499, 2.485, 8.605], [8.473, 9.64, 3.391], [8.993, 1.507, 2.193], [4.867, 9.171, 1.456], [0.641, 7.204, 7.317], [8.554, 7.447, 5.556], [1.003, 6.858, 1.9]], "B": [[0.495, 6.745, 10.332], [10.585, 4.425, 6.781], [3.601, 3.539, 5.558], [4.063, 4.066, 7.747], [9.686, 5.713, 3.355], [5.901, 3.787, 9.197], [4.409, 10.763, 3.891], [4.397, 10.224, 8.545], [3.334, 6.435, 7.756], [10.087, 9.136, 7.619], [9.546, 10.105, 0.812]], "O": [[2.648, 4.362, 5.06], [10.073, 3.741, 5.41], [0.746, 10.397, 4.041], [4.813, 0.68, 8.743], [9.464, 2.582, 0.973], [4.709, 7.984, 2.752], [4.108, 5.37, 7.32], [7.355, 0.182, 9.461], [5.318, 9.27, 8.383], [8.965, 4.606, 10.387], [4.167, 6.337, 0.757], [2.509, 6.503, 2.849], [0.974, 0.832, 8.498], [8.99, 5.213, 2.27], [7.312, 1.204, 2.082], [4.649, 3.158, 4.785], [6.932, 4.089, 3.96], [0.189, 5.807, 3.255], [1.636, 7.085, 0.152], [9.526, 2.162, 9.133], [0.385, 8.365, 2.48], [7.604, 10.79, 4.486], [9.566, 8.804, 4.495], [9.013, 8.926, 0.387], [7.047, 10.563, 6.817], [3.402, 6.975, 8.953], [2.37, 6.875, 6.849], [5.041, 10.214, 4.963], [6.561, 2.651, 9.633], [3.587, 9.063, 0.347], [2.105, 10.792, 6.264], [5.375, 0.93, 0.342], [9.755, 7.95, 6.962], [7.687, 7.94, 8.702], [10.492, 6.374, 0.559], [7.735, 8.331, 2.57], [3.614, 3.116, 6.875], [5.049, 10.782, 2.604], [0.651, 3.54, 7.295], [7.073, 8.377, 5.327], [3.197, 0.459, 3.946], [9.387, 10.567, 2.143], [7.455, 2.564, 6.254], [9.35, 4.663, 7.505], [0.523, 3.413, 10.11], [6.331, 9.001, 0.506], [7.803, 6.688, 0.406], [0.25, 5.721, 6.314], [6.579, 4.921, 8.942], [4.554, 3.654, 8.956], [0.63, 9.169, 7.759], [9.548, 1.989, 3.715], [10.052, 0.086, 10.791], [4.771, 5.261, 3.11], [1.072, 7.976, 5.087], [0.165, 6.76, 9.044], [9.004, 6.09, 4.463], [7.586, 6.152, 6.508], [3.048, 9.949, 8.483], [5.184, 2.701, 2.351], [9.253, 10.049, 8.125], [1.148, 1.937, 4.812], [9.812, 1.105, 6.115]], "Si": [[7.641, 8.237, 0.968], [9.003, 5.672, 0.744], [1.722, 10.489, 7.795], [10.423, 2.167, 5.036], [5.411, 3.84, 3.516], [9.843, 3.175, 10.442], [6.551, 9.853, 5.41], [1.809, 0.463, 4.792], [4.119, 6.531, 2.341], [0.282, 8.854, 4.001], [5.993, 1.138, 9.736], [5.766, 1.291, 1.853]], "Zr": [[8.033, 4.325, 5.619], [1.706, 6.024, 4.851], [8.098, 6.048, 8.473]]}}, "run_times": ["melt and quench on the learned potential PET-MAD-S 1.6 (with VASP's single points, to correct its pressure), 6 runs (97 to 102 atoms): 6,254 to 8,025 s each on 4 vCPUs (AMD EPYC).", "r²SCAN+rVV10 relaxation in VASP, 6 runs (97 to 102 atoms): 274 to 536 s each on 16 vCPUs (AMD EPYC, Intel Xeon).", "r²SCAN response to a field in VASP, 4 runs (97 to 102 atoms): 743 to 1,811 s each on 16 vCPUs (AMD EPYC, Intel Xeon).", "r²SCAN+rVV10 force constants in VASP, 4 runs (97 to 102 atoms): 414 to 697 s each on 16 vCPUs (AMD EPYC).", "r²SCAN+rVV10 elastic constants in VASP, 6 runs (97 to 102 atoms): 563 to 1,054 s each on 16 vCPUs (AMD EPYC, Intel Xeon).", "HSE06 levels in VASP, 4 runs (97 to 102 atoms): 105 to 216 s each on 16 vCPUs (AMD EPYC, Intel Xeon).", "r²SCAN optical spectrum in VASP, 4 runs (97 to 102 atoms): 420 to 708 s each on 16 vCPUs (AMD EPYC, Intel Xeon)."]}